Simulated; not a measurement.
{"formula": "Sr2AlNbO6", "space_group": "Fm-3m", "property": "the electronic and static permittivities, Born charges and optical vibrations at Γ", "method": {"name": "the dielectric response, starting from the crystal as relaxed in BLYP", "program": "our DFT code", "run_in": "BLYP", "as_run": ["Our DFT code calculated the response to a field and the vibrations at Γ by perturbation theory in BLYP, for the relaxed crystal."], "by_quantity": ["birefringence: BLYP, of the electrons alone, at long wavelengths; in size", "refractive index: BLYP, of the electrons alone, at long wavelengths"], "in_general": "Perturbation theory gives the electronic permittivity and, except in most magnets, the Born charges. Where it can't take the ground state's functional, another stands in. Harmonic vibrations give the ions' part. Against measurements, r²SCAN's electronic permittivity was typically 5% off (HSE06's 2%), at worst 31% high or 66% low, and the top frequency 3%. Across 120 crystals, r²SCAN's static permittivity was typically 4% off below 20, and 21% above. Our DFT code gives the electrons' response and force constants. A repeat uses VASP. Our own scripts take slopes where runs give only forces or Berry phases, impose symmetry and sum rules, find the modes, and apply Gonze and Lee's formulas."}, "notes": ["Our DFT code calculated the response to a field and the vibrations at Γ by perturbation theory in BLYP, for the relaxed crystal."], "caution": "Some of these results are doubtful; see the notes after them.", "structure": {"cell": {"a": 7.918}, "sites": [["Sr", "8c", 0.25, 0.25, 0.25], ["Al", "4a", 0, 0, 0], ["Nb", "4b", 0.5, 0.5, 0.5], ["O", "24e", 0.2459, 0, 0]], "relaxed_in": "BLYP", "starting_structure": "a calculated one from the Materials Cloud three-dimensional crystals database, as copied in the data set Massive Atomic Diversity"}, "values": {"electronic_permittivity": 4.49, "static_permittivity": null, "refractive_index": 2.119, "birefringence": 0, "lowest_optical_vibration_at_Γ_in_cm⁻¹": -40, "highest_vibration_at_Γ_without_the_longitudinal_shift_in_cm⁻¹": 789, "highest_vibration_at_Γ_with_the_longitudinal_shift_in_cm⁻¹": 789}, "notes_on_the_results": {"notes": ["Electronic permittivity ε∞, with the ions held: 4.49. Well below the gap and above the vibrations, the mean gives a refractive index of 2.119.", "Born charges in e, as means over directions: Sr +2.57, Al +4.22, Nb +6.17, O −2.59 (principal values −3.91, −1.93 and −1.93).", "The static permittivity is too unsure to count as a result. A vibration at Γ is imaginary, at 40i cm⁻¹, so in BLYP the crystal would distort, unless zero-point motion or heat holds it. The ions' response holds only at a minimum. Moving the atoms along the vibration at 40i cm⁻¹ would lower the space group to I4/m, R-3 or C2/m, or further, depending on how its components are combined. As calculated, the static permittivity would be 34.9.", "Optical vibrations at Γ, without the longitudinal shift, in cm⁻¹: 40i (×3), 128 (×3), 128* (×3), 266 (×3), 281* (×3), 396* (×3), 441 (×3), 489 (×2), 588* (×3), 789. Those marked * are infrared-active. The lowest one's kinetic energy is 100% O, and the highest one's 100% O. With the field that a long polar wave brings, the polar vibrations reach 722 cm⁻¹ at most, so the highest frequency is still the 789 of one that isn't polar."], "on_the_method": {"caveats": ["The static permittivity is too unsure to count as a result. A vibration at Γ is imaginary, at 40i cm⁻¹, so in BLYP the crystal would distort, unless zero-point motion or heat holds it."]}}, "run_times": {"this_calculation": ["Our DFT code, BLYP DFPT Γ-point phonons, permittivity and Born charges with their ground state (10 atoms, 5×5×5 k-mesh, further k-points of its own for the field's response): 16 s on 4 vCPUs (AMD EPYC)."]}}